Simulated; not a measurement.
{"formula": "MnAlPa2O8", "space_group": "C2/m", "property": "refractive index and optical absorption", "method": {"name": "r²SCAN by independent particles, moved to HSE06's gap, without excitons, local fields, phonons or spin–orbit coupling", "program": "dft", "known_error": "We have no test on magnets, and in our tests on 54 other crystals with direct gaps over 1.2 eV, it missed the refractive index measured below the gap by 3% on average."}, "notes": ["In a magnet one shift for all transitions is crude, and those within an ion's own shell, which colour many such crystals, are missing. If p, d or f levels of Pa form a band edge, spin–orbit coupling mixes them, which can brighten a weak or forbidden transition, though not one that parity forbids, and can shrink the spread between polarisations. r²SCAN misplaces the f levels of Pa, so the transitions from or to them are unreliable.", "Spin–orbit coupling, which is left out, narrows the band gap by an estimated 0.06 eV, and may move the onsets by as much.", "The onsets share the error of HSE06's gap. In our tests on 44 magnetic insulators of 3d metals, HSE06 missed the measured gap, mostly an edge of absorption, by 0.7 eV on average, and was usually too wide.", "The remaining notes are on the crystal's structure and ground state.", "Few compounds of Pa have been made, so a missing competing phase is likelier than usual.", "r²SCAN can choose the wrong magnetic order, or give one to a crystal that really has none."], "caution": "The crystal's structure or ground state is in some doubt; see the notes after the results.", "values": {"refractive_index_at_long_wavelengths": 2.11, "electronic_permittivity": 4.46, "refractive_index_at_589_nm": 2.17, "refractive_index_at_589_nm_by_polarisation": {"along b": 2.1, "at 40° from c": 2.13, "at 45° from a": 2.28}, "birefringence_at_long_wavelengths": 0.166, "birefringence_at_589_nm": 0.185, "abbe_number": 25, "onset_of_direct_absorption_at_1_per_μm_eV": 3.54, "onset_above_band_gap_eV": 0.2, "onset_of_direct_absorption_at_10_per_μm_eV": 4.6, "direct_absorption_at_589_nm_per_μm": 0, "efficiency_of_an_ideal_solar_cell_0.5_μm_thick_by_direct_absorption_percent": 1.0}, "structure": {"cell": {"a": 6.732, "b": 6.37, "c": 7.112, "beta": 95.51}, "sites": [["Mn", "2a", 0, 0, 0], ["Al", "2c", 0, 0, 0.5], ["Pa", "4i", 0.4935, 0, 0.2538], ["O", "4g", 0, 0.2937, 0], ["O", "4h", 0, 0.2897, 0.5], ["O", "4i", 0.1726, 0, 0.2371], ["O", "4i", 0.2003, 0, 0.7014]], "relaxed_in": "r²SCAN", "starting_structure": "a calculated one from the Alexandria database"}, "ground_state": {"method": "r²SCAN", "program": "dft", "energy_above_hull_meV_per_atom": 134, "magnetic_order": "antiferromagnetic"}, "notes_on_the_results": {"notes": ["Every transition is moved up by 1.19 eV, which makes the least direct gap 3.47 eV, as in HSE06. The band gap in HSE06 is 3.34 eV, and without phonons nothing is absorbed between the two.", "The transition across r²SCAN's least direct gap is weak: its Kane energy 2|p|²/m is 0.02 eV, as a mean over polarisations. The first transition at that point whose mean Kane energy is 1 eV or more lies 2.09 eV higher.", "Some polarisation reaches 1 per μm at 3.51 eV, and each has done so by 4.06 eV. But they don't all reach it at once until 4.37 eV.", "Up to 10 eV, the mean ε₂, smoothed by 0.1 eV, has peaks of 4.5 at 5.8 eV and 4.7 at 6.9 eV.", "The remaining notes are on the crystal's structure and ground state.", "Without a U, the gap in r²SCAN of a compound with moments on an open d shell can be several times too narrow."]}, "run_times": {"this_property": ["HSE06 single point with band energies (24 atoms, 24 k-points, bands at 5 k-points, spin-polarised): 3.2 min on 16 vCPUs (AMD EPYC).", "r²SCAN single point with independent-particle optics, 2 runs (24 atoms, 128 k-points, spin-polarised): 34 s (1 k-point for the optics, 92 empty bands) and 35 min (126 empty bands, k·p interpolation between the k-points) on 16 vCPUs (Intel Xeon).", "Together these used 10 vCPU-hours."]}}